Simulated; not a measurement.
{"formula": "Dy2Ir3Ge5", "space_group": "Ibam", "property": "Bader charges", "method": {"name": "r²SCAN, with Bader's analysis of the density", "program": "our DFT code", "known_error": "In our tests on ten compounds of lanthanides with 4f in the core, our DFT code's charge on the lanthanide was 0.03 to 0.08 e higher than VASP's, and no other element's differed by more."}, "notes": ["Sites are numbered by element in the order of the structure's list, and are given only where an element's atoms differ by 0.05 e or more.", "A Bader charge is not an oxidation state: in a salt it's usually smaller, and in an alloy it also counts how the atoms share the space.", "Our own script averages the atoms' charges, and gives any maximum of the density on a bond between two like atoms of a non-metal or metalloid to those atoms.", "Electrons between the atoms, as in an electride, count as an atom's unless the density has a maximum there.", "The values leave out spin–orbit coupling.", "The remaining notes are on the crystal's structure and ground state.", "Dy is calculated as trivalent, with its 4f electrons held in the core, so their moment and levels are left out. Its PAW file is pslibrary's, regenerated with an added f projector that was set by agreement with VASP.", "The ground state's values with spin–orbit coupling are our DFT code's without it, plus the changes that VASP finds in r²SCAN, since our DFT code can't add it with our PAW files that hold 4f electrons in the core."], "values": {"mean_charges_e": {"Dy": 1.7, "Ir": -1.23, "Ge": 0.06}, "charges_of_unlike_sites_e": {"Ir1": -0.93, "Ir2": -1.37, "Ge1": 0.16, "Ge2": 0.09, "Ge3": -0.03}, "mean_basin_volumes_Å3": {"Dy": 16.3, "Ir": 22.1, "Ge": 16.0}}, "structure": {"cell": {"a": 10.201, "b": 11.693, "c": 5.989}, "sites": [["Dy", "8j", 0.225, 0.3659, 0], ["Ir", "4a", 0, 0, 0.25], ["Ir", "8j", 0.1119, 0.6422, 0], ["Ge", "4b", 0.5, 0, 0.25], ["Ge", "8g", 0, 0.2236, 0.25], ["Ge", "8j", 0.1615, 0.0983, 0]], "relaxed_in": "r²SCAN", "starting_structure": "a calculated one from the Materials Project"}, "ground_state": {"method": "r²SCAN", "program": "our DFT code", "energy_above_hull_meV_per_atom": 3, "magnetic_order_without_4f_moments": "none"}, "run_times": {"this_property": ["Our DFT code, r²SCAN single point with Bader charges (20 atoms, 288 k-points): 33 s on 16 vCPUs (AMD EPYC)."]}}